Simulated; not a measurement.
{"formula": "Ca3SeS2", "space_group": "P-3m1", "property": "point defect", "of": {"defect": "Se on S's site"}, "method": {"name": "r²SCAN supercell at one k-point, searched from several starting structures in PBEsol, corrected for its size, and set against HSE06's band edges", "program": "VASP 6.6.1, with our DFT code for the band edges and the permittivity, and pydefect 0.10.1 for the correction"}, "notes": ["Charges from +2 to −2 were calculated, in a supercell of 54 atoms whose images lie 12.2 Å apart. There, at one mean-value k-point, away from Γ, VASP relaxed 17 defect structures with PBEsol, and then, with r²SCAN, the best at each charge that the defect held. A relaxation stops, often at its first step in the second functional, once it is predicted to gain under 4 meV more in the first or 8 meV in the second, and that gain is counted. One that runs out of steps may have up to 50 meV left. The size correction (after Kumagai and Oba) uses a static permittivity of 10.9 to 11.0 by axis.", "An electron that might trap itself beside it wasn't sought. Only the nearest neighbours are listed, so longer bonds may be left out. HSE06 often makes so wide a gap too narrow, by a few tenths of an eV or, in the widest, by over 2 eV, so levels may lie further from one edge or both than is given, and one just inside the true gap may be missed. The edges' error also passes into the formation energies of charged states, and of those with a shallow or localised carrier.", "The remaining notes are on the crystal's structure and ground state.", "The gap in r²SCAN is typically 20 to 30% too narrow, by our tests."], "caution": "Some of these results are doubtful; see the notes after them.", "values": {"host_band_gap_eV": 3.11, "stable_charges": [0], "transition_levels": [], "formation_energy_with_fermi_level_at_valence_band_top_eV": {"0": 0.08}, "formation_energy_with_fermi_level_in_mid_gap_eV": 0.08, "growth_for_these_energies": {"favours_the_defect": "most", "chemical_potentials_from_elements_at_0_K_eV": {"Se": -4.65, "S": -4.92}, "in_equilibrium_with": ["the phases into which the crystal would decompose, in its place", "solid CaS from the Materials Project", "solid CaSe from the Materials Project"]}}, "structure": {"cell": {"a": 4.083, "c": 10.008}, "sites": [["Ca", "1a", 0, 0, 0], ["Ca", "2d", "1/3", "2/3", 0.3255], ["Se", "1b", 0, 0, 0.5], ["S", "2d", "1/3", "2/3", 0.8372]], "relaxed_in": "r²SCAN", "starting_structure": "a calculated one from the Open Quantum Materials Database"}, "ground_state": {"method": "r²SCAN", "program": "our DFT code", "energy_above_hull_meV_per_atom": 7, "magnetic_order": "none"}, "notes_on_the_results": {"notes": ["Aligned by the mean electrostatic potential, HSE06's valence-band top lies 0.34 eV below r²SCAN's, and its conduction-band bottom 0.21 eV above r²SCAN's, whose gap is 2.57 eV with the supercell's settings. Unless it is said below, a deep level stays put while those edges move, so its depth changes by that edge's shift.", "The defect is neutral at every Fermi level, with no level in the gap.", "At a charge of 0, it has 6 Ca at 2.92 Å, where S had 6 Ca at 2.87 Å.", "These energies put the crystal 7 meV per atom above its competing phases of other formulas, which is within the functional's error, so it is taken as level with them, which narrows the chemical potentials' range or fixes them.", "With the Fermi level at the valence-band top, the formation energy is 1.47 eV at a charge of +2. By these runs that charge is never stable, and in a larger cell the defect may not keep it."], "on_the_method": {"known_error": "This sort of defect wasn't checked systematically, but donors' levels deeper than 0.1 eV were 0.4 eV from measured ones on average, and anion vacancies' 0.6 eV; formation energies were 0.5 eV off for Schottky and Frenkel pairs, nearly all in halides, and a like calculation of neutral oxygen vacancies was 0.8 eV off."}}, "run_times": {"this_property": ["Our DFT code, r²SCAN single point (6 atoms, 72 k-points): 5 s on 4 vCPUs (Intel Xeon).", "Our DFT code, HSE06 single point (6 atoms, 72 k-points): 17 s on 16 vCPUs (AMD EPYC).", "Our DFT code, r²SCAN single point with band energies (6 atoms, 144 k-points, bands at 4 k-points): 5 s on 4 vCPUs (Intel Xeon).", "Our DFT code, r²SCAN DFPT Γ-point phonons, permittivity and Born charges with their ground state (6 atoms, 72 k-points, further k-points of its own for the field's response): 41 s on 4 vCPUs (Intel Xeon).", "pydefect, finite-size charge corrections, 20 runs: 2 to 4 s each on 4 vCPUs, summing to 43 s.", "Its runs, timed or not, include those on the perfect crystal, and any on an element, but not those behind its hull of competing phases."]}}